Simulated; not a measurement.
{"formula": "La2Bi2O7", "space_group": "P2_1", "property": "relaxed structure and formation energy", "method": {"name": "r²SCAN", "program": "dft", "known_error": "On oxides and halides in our tests, it missed measured formation enthalpies by 0.07 eV per atom and volumes by 1% on average. Its competing phases and elements may have used any of our builds. Put on one zero, their energies agreed within 0.13 meV per atom in nine of ten, but about one magnetic run in fifty ended in another state."}, "notes": ["The values with spin–orbit coupling rest on a further run, with no atom moved. All the others leave it out. In our tests on four compounds of Pb, formation energies lay 0.12 eV per atom below measured enthalpies on average without the coupling, and 0.03 below with it.", "The hull is built from a list of measured and predicted phases of these elements, in the same method. Most of those were relaxed by a learned potential and then loosely by DFT, which in a few left the potential's cell as it was.", "Without spin–orbit coupling, which lowers free atoms of Tl, Pb, Bi and Po, the cohesive energy is too high.", "A label such as La1 counts that element's sites, in the structure's order.", "The formation energy is relative to double hcp La, rhombohedral Bi and O₂ molecules."], "caution": "Some of these results are doubtful; see the notes after them.", "values": {"formation_energy_eV_per_atom": -2.292, "energy_above_hull_meV_per_atom": 61, "cohesive_energy_eV_per_atom": 5.23, "band_gap_eV": 0.85, "gap_is_direct": true, "least_direct_gap_eV": 0.85, "density_g_per_cm3": 7.77, "volume_Å3_per_atom": 15.69, "magnetic_order": "none", "formation_energy_with_spin_orbit_eV_per_atom": -2.209, "band_gap_with_spin_orbit_eV": 0.88, "least_direct_gap_with_spin_orbit_eV": 0.88, "dimensions_of_bonding": 3, "is_polar": true, "nearest_neighbours_Å": {"Bi–O": 2.05, "La–O": 2.36}, "neighbours": {"La1": "7 O at 2.39 to 2.85 Å [1 more O at 3.63 Å]", "La2": "7 O at 2.37 to 2.67 Å [1 more O at 3.37 Å]", "La3 and La4": "8 O at 2.36 to 2.90 Å [more O from 3.30 Å]", "Bi1": "6 O at 2.15 to 2.52 Å", "Bi2 and Bi3": "6 O at 2.05 to 2.22 Å [BiO₆ octahedron, angles 78 to 107°]", "Bi4": "5 O at 2.15 to 2.52 Å", "O1": "2 Bi at 2.05 and 2.52 Å and 2 La at 2.48 and 2.80 Å", "O2, O4 and O11": "1 Bi at 2.10 to 2.13 Å and 3 La at 2.40 to 2.85 Å", "O3 and O8": "2 Bi (1 at 2.15 to 2.20 and 1 at 2.47 to 2.48 Å) and 2 La at 2.36 to 2.58 Å", "O5 and O6": "2 Bi at 2.09 to 2.25 Å (Bi–O–Bi 139 to 141°) and 1 La at 2.46 to 2.62 Å", "O7 and O12": "2 Bi (1 at 2.09 to 2.15 and 1 at 2.45 to 2.52 Å) and 2 La at 2.37 to 2.62 Å", "O9": "2 Bi at 2.21 and 2.22 Å (137° apart) and 2 La at 2.53 and 2.90 Å", "O10": "1 Bi at 2.07 Å and 2 La at 2.39 and 2.57 Å", "O13": "1 Bi at 2.21 Å and 3 La (1 at 2.39, 1 at 2.49 and 1 at 2.67 Å)", "O14": "2 Bi at 2.12 and 2.23 Å (122° apart) and 2 La at 2.58 and 2.78 Å"}, "shortest_distances_of_other_pairs_Å": {"La–Bi": 3.52, "Bi–Bi": 3.81, "La–La": 3.88}, "lowest_mixture_of_other_formulas": [{"formula": "LaBiO4", "space_group": "P2_1/c", "share_of_atoms": 0.436, "formation_energy_eV_per_atom": -2.173, "structure_is_from": "our own calculations"}, {"formula": "La3Bi5O12", "space_group": "I-43m", "share_of_atoms": 0.364, "formation_energy_eV_per_atom": -2.251, "structure_is_by_analogy": true}, {"formula": "La3BiO7", "space_group": "Cmcm", "share_of_atoms": 0.2, "formation_energy_eV_per_atom": -2.929, "structure_is_from": "Alexandria"}], "energy_above_that_mixture_meV_per_atom": 61}, "structure": {"cell": {"a": 8.187, "b": 6.012, "c": 14.307, "beta": 101.31}, "sites": [["La", "2a", 0.1388, 0, 0.0655], ["La", "2a", 0.2666, 0.4457, 0.4363], ["La", "2a", 0.2747, 0.942, 0.6107], ["La", "2a", 0.3407, 0.4552, 0.8885], ["Bi", "2a", 0.0222, 0.4384, 0.6202], ["Bi", "2a", 0.0663, 0.9346, 0.8162], ["Bi", "2a", 0.4276, 0.4577, 0.1753], ["Bi", "2a", 0.4497, 0.9637, 0.344], ["O", "2a", -0.0118, 0.0496, 0.6799], ["O", "2a", 0.0672, 0.213, 0.9081], ["O", "2a", 0.0751, 0.6885, 0.5176], ["O", "2a", 0.1393, 0.7339, 0.9403], ["O", "2a", 0.1075, 0.6277, 0.7564], ["O", "2a", 0.1817, 0.3302, 0.1694], ["O", "2a", 0.2281, 0.0544, 0.4305], ["O", "2a", 0.3063, 0.3314, 0.6025], ["O", "2a", 0.3127, 0.0778, 0.8085], ["O", "2a", 0.3797, 0.7828, 0.13], ["O", "2a", 0.4154, 0.2758, 0.0492], ["O", "2a", 0.4278, 0.5491, 0.3165], ["O", "2a", 0.4546, 0.7053, 0.5422], ["O", "2a", 0.4444, 0.6759, 0.7569]], "relaxed_in": "r²SCAN", "before_relaxation": {"source": "a calculated one from the Materials Project", "space_group": "P2_1", "cell": {"a": 8.442, "b": 5.96, "c": 14.315, "beta": 98.58}, "sites": [["La", "2a", 0.1429, 0, 0.0649], ["La", "2a", 0.2368, 0.4405, 0.4213], ["La", "2a", 0.2845, 0.9183, 0.6247], ["La", "2a", 0.3545, 0.4494, 0.889], ["Bi", "2a", 0.0265, 0.4344, 0.6183], ["Bi", "2a", 0.0779, 0.9357, 0.8178], ["Bi", "2a", 0.4135, 0.4469, 0.1752], ["Bi", "2a", 0.4678, 0.9335, 0.3774], ["O", "2a", 0.0083, 0.0648, 0.6804], ["O", "2a", 0.0717, 0.2184, 0.91], ["O", "2a", 0.0802, 0.7199, 0.5182], ["O", "2a", 0.1344, 0.7234, 0.9381], ["O", "2a", 0.1598, 0.6522, 0.7473], ["O", "2a", 0.1684, 0.3235, 0.1786], ["O", "2a", 0.2247, 0.0636, 0.3847], ["O", "2a", 0.2679, 0.2951, 0.5788], ["O", "2a", 0.323, 0.0824, 0.8081], ["O", "2a", 0.3721, 0.768, 0.1159], ["O", "2a", 0.4019, 0.2485, 0.047], ["O", "2a", 0.4222, 0.5678, 0.3193], ["O", "2a", 0.4376, 0.7261, 0.518], ["O", "2a", 0.4835, 0.658, 0.7519]]}}, "notes_on_the_results": {"notes": ["DFT reaches this structure both by itself and after a learned potential has taken the relaxation's first steps. No distortion of lower symmetry was looked for, except any that an order of spins or orbitals brings, so the crystal may be unstable against one.", "The crystal's relaxation moved far from the starting structure.", "Through its 7 to 8 O, each La shares a face with 0 to 1 Bi, edges with 3 to 5 La and 3 to 5 Bi, and corners with 1 to 5 La and 2 to 4 Bi. Through its 5 to 6 O, each Bi shares a face with 0 to 1 La, edges with 3 to 5 La, and corners with 2 to 3 La and 4 to 6 Bi (Bi–O–Bi 113 to 150°).", "Another structure of this formula, one from the Materials Project in space group Fd-3m, lies 2 meV per atom below the crystal, which counts as a tie, and has nearly the same volume.", "No moments survive from a start with parallel spins.", "The band gap is direct, at Γ.", "Spin–orbit coupling changes the gap by at most a third, and on average narrows the direct gaps by under a third of the least one, so the bands are taken not to be inverted by it. Its band edges weren't searched for again with spin–orbit coupling, so its gap with that may be too wide.", "At its size, the gap in r²SCAN is typically 20 to 40% too narrow, by our tests, and can be under half the real one."]}, "run_times": {"relaxation_and_ground_state": ["The learned potential PET-MAD, first guess at the structure, which DFT may not use (44 atoms): 18 s on 4 vCPUs (AMD EPYC).", "r²SCAN single point, 6 runs (44 atoms): from 18 s (18 k-points) to 37 s (64 k-points) on 16 vCPUs (AMD EPYC), summing to 2.9 min.", "r²SCAN relaxation, 2 runs (44 atoms): 56 s (24 k-points, 11 steps) and 71 s (32 k-points, 10 steps) on 16 vCPUs (AMD EPYC).", "r²SCAN single point with band energies, 2 runs (44 atoms, 36 k-points): 23 s (bands at 5 k-points) and 74 s (bands at 88 k-points) on 16 vCPUs (AMD EPYC).", "r²SCAN+SOC single point with band energies (44 atoms, 18 k-points, bands at 13 k-points): 1.7 min on 16 vCPUs (AMD EPYC).", "Together these used 2.2 vCPU-hours."]}}